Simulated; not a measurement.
{"formula": "Mg2Nb2O7", "space_group": "C2/m", "property": "point defect", "of": {"defect": "O vacancy", "site": ["O", "8j", 0.2218, 0.1759, 0.1985]}, "method": {"name": "r²SCAN supercell at one k-point, searched from several starting structures in PBEsol, corrected for its size, and set against HSE06's band edges", "program": "VASP 6.6.1, with our DFT code for the band edges and the permittivity, and pydefect 0.10.1 for the correction", "known_error": "Seven anion vacancies' levels were 0.6 eV from measured ones on average; formation energies were 0.5 eV off for Schottky and Frenkel pairs, nearly all in halides, and a like calculation of neutral oxygen vacancies was 0.8 eV off."}, "notes": ["Only the nearest neighbours are listed, so longer bonds may be left out.", "The remaining notes are on the crystal's structure and ground state.", "In a wide-gap oxide of Ti, V, Nb, Ta, Mo or W, the gap in r²SCAN is typically 0 to 15% below the measured edge of absorption, by our tests."], "caution": "Some of these results are doubtful; see the notes after them.", "structure": {"cell": {"a": 6.596, "b": 8.725, "c": 5.274, "beta": 102.08}, "sites": [["Mg", "4g", 0, 0.3156, 0], ["Nb", "4i", 0.2536, 0, 0.3903], ["O", "2c", 0, 0, 0.5], ["O", "4i", 0.4394, 0, 0.7283], ["O", "8j", 0.2218, 0.1759, 0.1985]], "relaxed_in": "r²SCAN", "starting_structure": "a calculated one from the Alexandria database"}, "values": {"stable_charges": null, "transition_levels": null, "formation_energy_with_fermi_level_at_valence_band_top_eV": null, "formation_energy_with_fermi_level_in_mid_gap_eV": null}, "ground_state": {"method": "r²SCAN", "program": "our DFT code", "energy_above_hull_meV_per_atom": 65, "magnetic_order": "none"}, "notes_on_the_results": {"notes": ["The perfect crystal gains by a distortion that a defect or a carrier set off in another calculation, so it is probably unstable at 0 K, and these numbers are for the undistorted form.", "Charges from +2 to 0 were calculated, in a supercell of 66 atoms whose images lie 10.2 Å apart. There, at one mean-value k-point, away from Γ, VASP relaxed eight defect structures with PBEsol, and then, with r²SCAN, the best at each charge that the defect held. A relaxation stops, often at its first step in the second functional, once it is predicted to gain under 4 meV more in the first or 8 meV in the second, and that gain is counted. One that runs out of steps may have up to 50 meV left. The size correction (after Kumagai and Oba) uses a static permittivity taken as 9 to 32 by axis. In our DFT code's perturbation theory with r²SCAN a polar vibration is too near zero in frequency to fix the permittivity, and that vibration is taken as real and very soft. Of two sites it is on the one that is lowest at a charge of +2, by 0.18 eV in PBEsol. Its other charges were started only there, and on another site its levels may differ.", "The band edges are HSE06's, by our DFT code, 5.0 eV apart. Aligned by the mean electrostatic potential, HSE06's valence-band top lies 0.72 eV below r²SCAN's, and its conduction-band bottom 0.41 eV above r²SCAN's, whose gap is 3.85 eV with the supercell's settings. Unless it is said below, a deep level stays put while those edges move, so its depth changes by that edge's shift.", "The defect's levels aren't settled, since at a charge of +1 and 0 the whole cell rearranged. Started from the same rearrangement, the perfect supercell gains nothing that matters in PBEsol, so the rearrangement is the defect's own, and reaches too far for this cell.", "The study goes on without counting those runs of the defect, so none of the numbers below is settled. That leaves no calculated state at a charge of 0, though one there may be stable. It may lie far lower, so any formation energy below may be far too high, and any charge beyond those that were calculated is a guess. As the Fermi level rises through the gap, the defect's charge goes from +2 to +1, then 0. (+2/+1) lies 2.75 eV above the valence-band top and 2.24 eV below the conduction-band bottom: its electron traps itself on a pair of Nb that were 3.27 Å apart. That comes from the closed shell's own orbital, counted from the band edge, which avoids the self-interaction that spreads such a carrier. This level moves with that edge, so HSE06's shift is no part of its depth. (+1/0) isn't settled: at a charge of 0, a state that holds its electron may be missing. It isn't known whether the defect can turn negative.", "At a charge of +2, one O atom nearby moves 1.2 Å towards the site, and then has 1 Nb at 1.81 Å and 1 Mg at 2.04 Å, while 4 other O atoms move 0.6 to 1.2 Å. At a charge of +1 the defect has the trapped electron. It is shared by two Nb, which close from 3.27 to 2.80 Å and hold 44% and 34% of its orbital. Farther out, one Mg at 3.73 Å moves most, by 0.87 Å.", "Formation energy, not settled: −1.54 eV with the Fermi level in mid-gap (−6.52 eV at the valence-band top and 1.14 eV or less at the conduction-band bottom), under the conditions of growth that favour the defect most, with a chemical potential, counted from the element at 0 K, of −3.84 eV for O, in equilibrium with solid MgNb₂O₆ from the Materials Project and solid MgNb₂O₄ from our own calculations. Under the conditions that favour it least, it costs 2.74 eV more. Where the energy is below zero, the defect would form until it had moved the Fermi level. These energies put the crystal 65 meV per atom above its competing phases of other formulas, so it is taken as level with them, which narrows the chemical potentials' range or fixes them.", "At a charge of +1 the defect can capture a hole from the valence-band top, which frees 2.75 eV. Its luminescence isn't settled, since its levels aren't, so these numbers are only for information. The atoms then move, by 9.1 amu^½ Å in mass-weighted distance, and give 1.28 eV to phonons, so the emission peaks at 1.47 eV. Of that relaxation, 0.57 eV is the correction for the cell's size, mostly for the ions' polarisation beyond it. The motion and its forces are only those within the cell. By the forces that set off that motion, the phonons' mean energy is 67 meV, and so the Huang–Rhys factor is 19. That makes the band 0.69 eV wide at half its height in the cold, and 0.74 eV at 300 K. The two states' parabolas cross 0.42 eV up, which is the classical barrier to capture without light. Any error in HSE06's gap passes into these energies.", "At a charge of +1 and 0 at least one starting structure didn't settle, or rearranged the whole cell, and is left out. It didn't settle on every site, so a lower one may have been missed.", "These further numbers aren't settled. States at a charge of +1 and 0 aren't counted, since the whole cell rearranged. If they are counted, then by r²SCAN's own states, at +2, +1 and 0, without the trapped one, (+2/+1) lies 1.32 eV below the conduction-band bottom, and (+1/0) lies 0.95 eV below the conduction-band bottom.", "The remaining notes are on the crystal's structure and ground state.", "Another structure of this formula, one built by analogy with a form of Mg₂V₂O₇, in space group P-1, lies 20 meV per atom below the crystal."]}, "run_times": {"this_property": ["Our DFT code, r²SCAN single point (11 atoms, 75 k-points): 4 s on 4 vCPUs (AMD EPYC 9R45).", "Our DFT code, HSE06 single point with band energies (11 atoms, 36 k-points, bands at 2 k-points): 27 s on 16 vCPUs (AMD EPYC).", "Our DFT code, r²SCAN single point with band energies (11 atoms, 144 k-points, bands at 4 k-points): 9 s on 4 vCPUs (Intel Xeon 6975P-C).", "Our DFT code, r²SCAN DFPT Γ-point phonons, permittivity and Born charges with their ground state (11 atoms, 75 k-points, further k-points of its own for the field's response): 22 s on 16 vCPUs (AMD EPYC).", "pydefect, finite-size charge corrections, 12 runs: 2 to 4 s each on 4 vCPUs, summing to 32 s.", "Its runs, timed or not, include those on the perfect crystal, and any on an element, but not those behind its hull of competing phases."]}}